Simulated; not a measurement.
{"formula": "NaSrYCl6", "space_group": "P-31c", "property": "band gap", "method": {"name": "HSE06, without phonons or spin–orbit coupling, but for the values that name the coupling", "program": "dft"}, "structure": {"cell": {"a": 7.099, "c": 11.734}, "sites": [["Na", "2b", 0, 0, 0], ["Sr", "2c", "1/3", "2/3", 0.25], ["Y", "2d", "2/3", "1/3", 0.25], ["Cl", "12i", 0.0263, 0.3561, 0.6245]], "relaxed_in": "r²SCAN+rVV10", "starting_structure": "a calculated one from the Alexandria database"}, "values": {"band_gap_eV": 6.26, "gap_type": "indirect", "valence_top_at": "Γ", "conduction_bottom_at": "M", "least_direct_gap_eV": 6.39, "least_direct_gap_at": "M", "band_gap_with_spin_orbit_eV": 6.25}, "ground_state": {"method": "r²SCAN+rVV10", "program": "dft", "energy_above_hull_meV_per_atom": 37, "band_gap_eV": 5.34, "magnetic_order": "none"}, "notes_on_the_results": {"notes": ["The gap with spin–orbit coupling is HSE06's, less the 0.01 eV that the coupling takes from the gap in r²SCAN on this structure."], "on_the_method": {"known_error": "In our tests on 19 halides to which it gave over 6 eV, HSE06 was 2 eV narrower than the measured gap on average."}}, "run_times": {"this_property": ["HSE06 single point with band energies (18 atoms, 12 k-points, bands at 4 k-points): 25 s on 16 vCPUs (Intel Xeon).", "r²SCAN single point, 2 runs (18 atoms): 13 s (32 k-points) and 22 s (81 k-points) on 4 vCPUs (Intel Xeon).", "r²SCAN single point with band energies, 2 runs (18 atoms, 32 k-points): 4 s (bands at 21 k-points) and 11 s (bands at 25 k-points) on 16 vCPUs.", "r²SCAN+SOC single point with band energies (18 atoms, 32 k-points, with a search for the band edges over many further k-points): 9 s on 16 vCPUs (AMD EPYC).", "Together these used 15 vCPU-minutes.", "Of these, the runs added for a study of the band edges with spin–orbit coupling (methods run: r²SCAN, r²SCAN+SOC) used 8.7 vCPU-minutes.", "A calculation may also rest on runs that weren't added for it."]}}